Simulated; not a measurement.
{"formula": "RuN2", "space_group": "Pnnm", "property": "lattice thermal conductivity", "of": {"temperature_K": 300}, "method": {"name": "the phonons' Boltzmann equation with three-phonon, four-phonon and isotope scattering but none by electrons, and wave-like tunnelling between branches, on forces from r²SCAN", "program": "The DFT code, phono3py 4.13 and FourPhonon 1.3, with our own scripts for the force constants", "known_error": "In our test on six metals, against the lattice's part in published calculations that have the electrons' scattering, three came within 15% and three were about 2 to 4 times too high, and four carbides and nitrides that we checked for their high values were 4 to 9 times too high."}, "notes": ["The conductivity is a mean over directions, for the perfect lattice as it is at 0 K, whether or not that survives to this temperature.", "The force constants were fitted to the forces in 156 randomly displaced supercells, without the long-range forces of Born charges, which need a gap.", "In r²SCAN the crystal has no gap, or one of under 0.1 eV. Heat that electrons carry, which is most of a good metal's, is left out, and so is their scattering of phonons. In our test, InAs, InSb and black phosphorus, whose calculated gaps are under 0.1 eV, came within 13% of their measured conductivities. Cu, TiC and θ-TaN came within 15% of the lattice's part in published calculations that have that scattering, but W was 4 times as high. Al was about 2 to 3.5 times as high as published even without it. TiN, HfN, TaC and NbC, which were checked for their high values, were 4 to 9 times as high as published lattice parts.", "The strongest bonds set the cubic forces' share, which says little of a loosely held atom.", "The carriers' medians are weighted by the heat that each mode carries, and that of the free path needn't be the product of the other two. These medians follow whichever modes still carry the heat, so more scattering can raise them.", "Branches are counted from the lowest at each wavevector.", "The phonons' mesh has 1,683 wavevectors, and a listed mode's share of the heat is that of all its equivalent wavevectors together. The modes nearest Γ also stand for the longer waves that the mesh misses, so their shares, and those of the lowest frequencies, depend on the mesh.", "The grains' walls are taken to scatter every phonon. The values by axis within one grain have the bulk crystal's tunnelling.", "The heat capacity and the diffusivity too are the vibrations' alone.", "The supercells' electrons are smeared by 0.2 eV, which weakens any anomaly that comes from the Fermi surface.", "Wavevectors q are in the reciprocal axes of the conventional cell."], "caution": "Some of these results are doubtful; see the notes after them.", "structure": {"cell": {"a": 4.065, "b": 4.889, "c": 2.71}, "sites": [["Ru", "2a", 0, 0, 0], ["N", "4g", 0.1218, 0.409, 0]], "relaxed_in": "r²SCAN", "starting_structure": "a calculated one from the Open Quantum Materials Database"}, "values": {"conductivity_W_per_m_K": 30, "conductivity_by_axis_W_per_m_K": {"a": 24, "b": 41, "c": 25}, "isotopically_pure_conductivity_W_per_m_K": 33, "conductivity_in_100_nm_grains_W_per_m_K": 18, "conductivity_by_axis_within_one_100_nm_grain_W_per_m_K": {"a": 14, "b": 23, "c": 16}, "frequency_below_which_heat_is_carried_in_100_nm_grains_cm-1": {"50%": 146, "90%": 311}, "percent_of_heat_by_the_lowest_three_branches_in_100_nm_grains": 74, "lattice_thermal_diffusivity_mm2_per_s": 9.8, "isochoric_heat_capacity_MJ_per_m3_K": 3.07, "heat_carriers": {"median_free_path_nm": 71, "median_speed_km_per_s": 4.1, "median_lifetime_ps": 16, "percent_of_heat_capacity_that_carries_half_the_heat": 1.7}, "frequency_below_which_heat_is_carried_cm-1": {"50%": 123, "90%": 219}, "percent_of_heat_by_frequency_cm-1": {"0 to 50": 7, "50 to 100": 28, "100 to 150": 34, "150 to 200": 18, "200 to 250": 6, "250 to 300": 1, "300 to 350": 1, "350 to 400": 1, "over 400": 5}, "percent_of_heat_by_branch": {"1": 28, "2": 26, "3": 29, "4": 6, "5": 3, "6": 1, "7 to 18": 6}, "modes_that_carry_the_most_heat": [{"branch": 3, "at": "q = (1/11, 1/9, 0)", "equivalent_wavevectors": 4, "frequency_cm-1": 87, "speed_km_per_s": 7.9, "lifetime_ps": 40, "percent_of_heat": 2.4}, {"branch": 3, "at": "q = (0, 1/9, 1/17)", "equivalent_wavevectors": 4, "frequency_cm-1": 81, "speed_km_per_s": 8.3, "lifetime_ps": 36, "percent_of_heat": 2.4}, {"branch": 3, "at": "q = (0, 1/9, 0)", "equivalent_wavevectors": 2, "frequency_cm-1": 73, "speed_km_per_s": 9.2, "lifetime_ps": 33, "percent_of_heat": 1.6}, {"branch": 3, "at": "q = (1/11, 0, 0)", "equivalent_wavevectors": 2, "frequency_cm-1": 66, "speed_km_per_s": 8.5, "lifetime_ps": 40, "percent_of_heat": 1.6}, {"branch": 1, "at": "q = (0, 0, 1/17)", "equivalent_wavevectors": 2, "frequency_cm-1": 30, "speed_km_per_s": 4.0, "lifetime_ps": 180, "percent_of_heat": 1.6}, {"branch": 3, "at": "q = (1/11, 2/9, 1/17)", "equivalent_wavevectors": 8, "frequency_cm-1": 146, "speed_km_per_s": 6.8, "lifetime_ps": 24, "percent_of_heat": 1.5}, {"branch": 3, "at": "q = (1/11, 1/9, 1/17)", "equivalent_wavevectors": 8, "frequency_cm-1": 102, "speed_km_per_s": 7.1, "lifetime_ps": 17, "percent_of_heat": 1.5}, {"branch": 2, "at": "q = (1/11, 1/9, 1/17)", "equivalent_wavevectors": 8, "frequency_cm-1": 75, "speed_km_per_s": 6.0, "lifetime_ps": 22, "percent_of_heat": 1.4}], "heat_capacity_weighted_anharmonic_linewidth_percent_of_frequency": 1.3, "cubic_forces_at_classical_thermal_displacements_percent_of_harmonic": 15, "four_phonon_percent_of_heat_carrying_phonons_scattering": 5, "tunnelling_percent_of_conductivity": 0}, "ground_state": {"method": "r²SCAN", "program": "dft", "energy_above_hull_meV_per_atom": 270, "magnetic_order": "none"}, "notes_on_the_results": {"notes": ["Its phonons live so long that scattering by electrons, which is left out, may well dominate. So the conductivity may be several times too high, and fall too fast with temperature.", "The conductivity would be 6% higher without four-phonon scattering, and 1% lower in the relaxation-time approximation.", "Our own correction for the longest sound waves, which phono3py's mesh samples poorly, gives 10% of the conductivity.", "By the fitted force constants, the lowest optical mode at Γ is 191 cm⁻¹, moving the atoms mostly along c, with 94% of its kinetic energy on Ru; and the lowest mode of the waves that double the cell, at q = (1/2, 0, 1/2), is 114 cm⁻¹, with 92% of its kinetic energy on Ru.", "A separate calculation of its harmonic spectrum, by frozen waves, found no imaginary mode at its own wavevectors."]}, "run_times": {"this_property": ["Drawing of randomly displaced supercells: 1 s on 4 vCPUs (Intel Xeon).", "r²SCAN single point, 130 runs: from 7 s (18 atoms, 108 k-points) to 25 s (30 atoms, 75 k-points) on 16 vCPUs (AMD EPYC), summing to 26 min.", "r²SCAN single point, 30 runs (18 atoms): from 16 s to 19 s (both of those: 100 k-points) on 4 vCPUs (AMD EPYC), summing to 8.9 min.", "phono3py and FourPhonon, phonon Boltzmann transport with three-phonon scattering and randomly sampled four-phonon processes, after a fit of force constants to given forces (6 atoms, 1,683 three-phonon q-points): 3.2 min on 16 vCPUs (AMD EPYC).", "Together these used 8.5 vCPU-hours."]}}